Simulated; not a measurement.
{"formula": "CaMgIn2Cl6", "space_group": "R-3", "property": "effective masses", "method": {"name": "r²SCAN+rVV10 without spin–orbit coupling or phonons, as the bare bands' conductivity masses, averaged over each edge's carriers at 300 K", "program": "The DFT code and BoltzTraP2 26.3.1", "known_error": "In our tests against HSE06 with spin–orbit coupling, r²SCAN's mean masses were 8% off for the electrons of 12 semiconductors and 13% off for the holes of nine, which were mostly too light."}, "notes": ["A carrier's mass is the harmonic mean over directions.", "The distance to the next band is the least at one k-point, among the states within 0.1 eV of the edge.", "Spin–orbit coupling on its heavy atoms can change the masses markedly.", "Coordinates of k are in the reciprocal axes of the conventional cell.", "The remaining notes are on the crystal's structure and ground state.", "The gap of a halide in r²SCAN+rVV10 is typically 25 to 35% too narrow, by our tests."], "caution": "The crystal's structure or ground state is in some doubt; see the notes after the results.", "structure": {"cell": {"a": 7.302, "c": 17.171}, "sites": [["Ca", "3a", 0, 0, 0], ["Mg", "3b", 0, 0, 0.5], ["In", "6c", 0, 0, 0.2637], ["Cl", "18f", 0.0206, 0.4463, 0.2502]], "relaxed_in": "r²SCAN+rVV10", "starting_structure": "a calculated one from the Alexandria database"}, "values": {"electron_mass_mₑ": 0.65, "electron_masses_by_direction_mₑ": {"in the ab plane": 0.76, "along c": 0.52}, "electron_density_of_states_mass_mₑ": 1.5, "effective_density_of_conduction_states_at_300_K_per_cm3": 4.5e+19, "conduction_bottom_at": "zone-boundary point k = (0, 0.5, 1)", "distance_to_the_next_conduction_band_eV": 0.13, "hole_mass_mₑ": 1.7, "hole_masses_by_direction_mₑ": {"in the ab plane": 2.4, "along c": 1.1}, "hole_density_of_states_mass_mₑ": 6.0, "effective_density_of_valence_states_at_300_K_per_cm3": 3.7e+20, "valence_top_at": "zone-boundary point k = (0, 0.5, 1)", "distance_to_the_next_valence_band_eV": 0.02}, "ground_state": {"method": "r²SCAN+rVV10", "program": "dft", "energy_above_hull_meV_per_atom": 24, "magnetic_order": "none"}, "notes_on_the_results": {"notes": ["The remaining notes are on the crystal's structure and ground state.", "The crystal's relaxation moved far from the starting structure.", "The crystal's relaxation began in space group R3 with 10 atoms in the primitive cell, and ended within 0.03 Å of the higher symmetry of space group R-3."]}, "run_times": {"this_property": ["r²SCAN+rVV10 single point with band energies, 2 runs (10 atoms, 50 k-points): 8 s (bands at 1 k-point) and 14 s (bands at 40 k-points) on 4 vCPUs (Intel Xeon).", "r²SCAN+rVV10 single point with band energies, 5 runs (10 atoms, 50 k-points): from 8 s (bands at 95 k-points) to 27 s (bands at 234 k-points) on 16 vCPUs, summing to 70 s.", "BoltzTraP2, band interpolation and Boltzmann transport (10 atoms, 4 bands, 607 irreducible k-points): 21 s on 4 vCPUs (Intel Xeon).", "Together these used 22 vCPU-minutes."]}}